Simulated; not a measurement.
{"formula": "La8Ru3Rh2", "space_group": "C2/m", "property": "electric field gradients and quadrupole couplings", "method": {"name": "r²SCAN", "program": "dft", "known_error": "In our tests on 74 crystals, 83 quadrupole couplings of various elements lay typically 10% from the measured ones, and within 25% four times in five, though small ones can be far off."}, "notes": ["The gradients are for atoms at rest. Vzz is the tensor's principal value of largest size. A coupling is the size of eQVzz/h, for the isotope's tabulated quadrupole moment Q (Stone, IAEA, INDC(NDS)-0833, 2021). A site's number counts its element's sites in the structure's order."], "caution": "Some of these results are doubtful; see the notes after them.", "values": {"sites": {"La1": {"Vzz_1e21_V_per_m2": 8.52, "asymmetry": 0.21, "Vzz_axis": "at 20° to its shortest bond (to Ru)", "isotope": "139La", "quadrupole_coupling_size_MHz": 42.5, "highest_NQR_line_MHz": 9.06}, "La2": {"Vzz_1e21_V_per_m2": 3.63, "asymmetry": 0.8, "Vzz_axis": "at 63° to its shortest bond (to Ru)", "isotope": "139La", "quadrupole_coupling_size_MHz": 18.1, "highest_NQR_line_MHz": 3.62}, "La3": {"Vzz_1e21_V_per_m2": 3.71, "asymmetry": 0.63, "Vzz_axis": "at 63° to its shortest bond (to Rh)", "isotope": "139La", "quadrupole_coupling_size_MHz": 18.5, "highest_NQR_line_MHz": 3.79}, "Ru1": {"Vzz_1e21_V_per_m2": -7.01, "asymmetry": 0.86, "isotope": "101Ru", "quadrupole_coupling_size_MHz": 78.0, "highest_NQR_line_MHz": 21.1}, "Ru2": {"Vzz_1e21_V_per_m2": -3.42, "asymmetry": 0.36, "isotope": "101Ru", "quadrupole_coupling_size_MHz": 38.0, "highest_NQR_line_MHz": 11.1}, "Rh": {"Vzz_1e21_V_per_m2": -6.82, "asymmetry": 0.43}}}, "structure": {"cell": {"a": 12.928, "b": 8.477, "c": 7.107, "beta": 90.49}, "sites": [["La", "4i", 0.1122, 0, 0.3303], ["La", "4i", 0.3836, 0, 0.6589], ["La", "8j", 0.1271, 0.2482, 0.8334], ["Ru", "2a", 0, 0, 0], ["Ru", "4h", 0, 0.2673, 0.5], ["Rh", "4i", 0.2453, 0, 0.9941]], "relaxed_in": "r²SCAN", "starting_structure": "a calculated one from the Alexandria database"}, "ground_state": {"method": "r²SCAN", "program": "dft", "energy_above_hull_meV_per_atom": 49, "magnetic_order": "none"}, "notes_on_the_results": {"notes": ["At Ru1, Ru2 and Rh, a coarser mesh of k-points may change the gradient by up to a quarter, or by 0.04 × 10²¹ V/m² where it is small.", "Where the asymmetry is near 1, Vzz's sign and axis say little.", "The remaining notes are on the crystal's structure and ground state.", "Started from a learned potential's guess instead, DFT relaxes the crystal into another form, with space group C2/m and 29.69 Å³ per atom, which is 9 meV per atom lower, and which the energy above the hull doesn't count."]}, "run_times": {"this_property": ["r²SCAN single point with electric field gradients, 2 runs (13 atoms): 20 s (240 k-points) and 33 s (480 k-points) on 16 vCPUs (AMD EPYC)."]}}